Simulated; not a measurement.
{"formula": "Bi2Te2Se", "space_group": "R-3m", "property": "lattice thermal conductivity", "of": {"temperature_K": 600}, "method": {"name": "the phonons' Boltzmann equation with three-phonon, four-phonon and isotope scattering, and wave-like tunnelling between branches, on forces from r²SCAN+rVV10", "program": "The DFT code, phono3py 4.13 and FourPhonon 1.3, with our own scripts for the force constants", "known_error": "In our test of r²SCAN+rVV10 near 300 K on 14 crystals of layers or chains, and none of molecules, it was typically a factor of 1.4 from the measured value, and mostly too high."}, "notes": ["The crystal is taken as perfectly ordered, and any mixing of its elements on one kind of site, as in a solid solution, would usually lower the conductivity, and greatly if their masses differ widely.", "The conductivity is a mean over directions, for the perfect lattice as it is at 0 K, whether or not that survives to this temperature.", "The force constants were fitted to the forces in 114 randomly displaced supercells, with Born charges found by perturbation theory with r²SCAN.", "The strongest bonds set the cubic forces' share, which says little of a loosely held atom.", "The carriers' medians are weighted by the heat that each mode carries, and that of the free path needn't be the product of the other two. These medians follow whichever modes still carry the heat, so more scattering can raise them.", "Branches are counted from the lowest at each wavevector.", "The phonons' mesh has 2,601 wavevectors, and a listed mode's share of the heat is that of all its equivalent wavevectors together. The modes nearest Γ also stand for the longer waves that the mesh misses, so their shares, and those of the lowest frequencies, depend on the mesh.", "Tunnelling between branches is in the conductivity, and is left out of the shares of the heat and of the medians. Tunnelling isn't calculated again for any figure in grains, with one isotope or without four-phonon scattering.", "The grains' walls are taken to scatter every phonon.", "Wavevectors q are in the reciprocal axes of the conventional cell.", "The vibrations are calculated without spin–orbit coupling, which can shift them with such heavy atoms.", "The remaining notes are on the crystal's structure and ground state.", "The ground state's two gaps alone don't show whether spin–orbit coupling has inverted the bands.", "Without spin–orbit coupling, the gap in r²SCAN+rVV10 of a compound of Pb, Bi or Po can be far wider than the real one, as it is in PbTe and Bi₂Te₃.", "With spin–orbit coupling a gap in r²SCAN+rVV10 is usually too narrow, unless the bands are inverted, so it needn't be nearer the real one than the gap without."], "caution": "Some of these results are doubtful; see the notes after them.", "structure": {"cell": {"a": 4.302, "c": 30.935}, "sites": [["Bi", "6c", 0, 0, 0.3931], ["Te", "6c", 0, 0, 0.2168], ["Se", "3a", 0, 0, 0]], "relaxed_in": "r²SCAN+rVV10", "starting_structure": "a calculated one from the Materials Project"}, "values": {"conductivity_W_per_m_K": 0.96, "conductivity_by_axis_W_per_m_K": {"a": 1.2, "b": 1.2, "c": null}, "isotopically_pure_conductivity_W_per_m_K": 0.96, "conductivity_in_100_nm_grains_W_per_m_K": 0.75, "lattice_thermal_diffusivity_mm2_per_s": 0.77, "isochoric_heat_capacity_MJ_per_m3_K": 1.25, "heat_carriers": {"median_free_path_nm": 20, "median_speed_km_per_s": 1.4, "median_lifetime_ps": 14, "percent_of_heat_capacity_that_carries_half_the_heat": 1.0}, "frequency_below_which_heat_is_carried_cm-1": {"50%": 25, "90%": 93}, "percent_of_heat_by_frequency_cm-1": {"0 to 20": 42, "20 to 40": 32, "40 to 60": 11, "60 to 80": 3, "80 to 100": 4, "100 to 120": 5, "over 120": 3}, "percent_of_heat_by_branch": {"1": 26, "2": 23, "3": 30, "4": 3, "5": 4, "6": 2, "7 to 15": 12}, "modes_that_carry_the_most_heat": [{"branch": 3, "at": "q = (1/17, 0, 1/3)", "equivalent_wavevectors": 6, "frequency_cm-1": 16, "speed_km_per_s": 2.7, "lifetime_ps": 58, "percent_of_heat": 4.9}, {"branch": 3, "at": "q = (1/17, 0, 0)", "equivalent_wavevectors": 6, "frequency_cm-1": 16, "speed_km_per_s": 3.0, "lifetime_ps": 35, "percent_of_heat": 4.6}, {"branch": 1, "at": "q = (1/17, 0, 0)", "equivalent_wavevectors": 6, "frequency_cm-1": 7, "speed_km_per_s": 1.5, "lifetime_ps": 67, "percent_of_heat": 2.3}, {"branch": 3, "at": "q = (0, 0, 1/3)", "equivalent_wavevectors": 2, "frequency_cm-1": 7, "speed_km_per_s": 2.0, "lifetime_ps": 180, "percent_of_heat": 2.2}, {"branch": 2, "at": "q = (0, 1/17, 1/3)", "equivalent_wavevectors": 6, "frequency_cm-1": 9, "speed_km_per_s": 1.6, "lifetime_ps": 78, "percent_of_heat": 2.2}, {"branch": 2, "at": "q = (1/17, 0, 0)", "equivalent_wavevectors": 6, "frequency_cm-1": 10, "speed_km_per_s": 1.8, "lifetime_ps": 43, "percent_of_heat": 2.1}, {"branch": 3, "at": "q = (0, 1/17, 1/3)", "equivalent_wavevectors": 6, "frequency_cm-1": 18, "speed_km_per_s": 2.8, "lifetime_ps": 23, "percent_of_heat": 2.1}, {"branch": 1, "at": "q = (0, 1/17, 1/3)", "equivalent_wavevectors": 6, "frequency_cm-1": 8, "speed_km_per_s": 1.2, "lifetime_ps": 110, "percent_of_heat": 2.0}], "heat_capacity_weighted_anharmonic_linewidth_percent_of_frequency": 7.2, "cubic_forces_at_classical_thermal_displacements_percent_of_harmonic": 27, "four_phonon_percent_of_heat_carrying_phonons_scattering": 13, "tunnelling_percent_of_conductivity": 15}, "ground_state": {"method": "r²SCAN+rVV10", "program": "dft", "energy_above_hull_meV_per_atom": 0, "magnetic_order": "none"}, "notes_on_the_results": {"notes": ["The lowest value by direction isn't settled, since much of it is tunnelling between modes, which this method overestimates across weakly bound layers or chains. So only the highest counts as a value.", "The conductivity would be 16% higher without four-phonon scattering, and 2% lower in the relaxation-time approximation.", "Our own correction for the longest sound waves, which phono3py's mesh samples poorly, gives 9% of the conductivity.", "At 600 K its phonons are strongly damped. Heat then also shifts their frequencies, which is left out, and can change the value by a third or more.", "A separate calculation of its harmonic spectrum, by frozen waves, found no imaginary mode at its own wavevectors."]}, "run_times": {"this_property": ["Drawing of randomly displaced supercells: 1 s on 4 vCPUs (Intel Xeon).", "r²SCAN+rVV10 single point, 72 runs: from 15 s (25 atoms, 12 k-points) to 62 s (20 atoms, 16 k-points) on 16 vCPUs, summing to 31 min.", "r²SCAN+rVV10 single point, 46 runs: from 40 s (20 atoms, 12 k-points) to 2.2 min (25 atoms, 8 k-points) on 4 vCPUs, summing to 51 min.", "r²SCAN DFPT permittivity and Born charges with their ground state (5 atoms, 338 k-points, 3,600-point k-mesh for the field's response in a reduced basis): 20 min on 32 vCPUs (Intel Xeon).", "phono3py and FourPhonon, phonon Boltzmann transport with three-phonon scattering and randomly sampled four-phonon processes, after a fit of force constants to given forces (5 atoms, 2,601 three-phonon q-points): 7.5 min on 16 vCPUs (AMD EPYC).", "Together these used 24 vCPU-hours."]}}